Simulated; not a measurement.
{"formula": "Ti4Co2AgIn4", "space_group": "P2/m", "property": "magnetic moments under pressure", "method": {"name": "r²SCAN, from cells of slightly less and more volume with the shape and atoms relaxed, at 0 K", "program": "dft", "known_error": "In our tests of r²SCAN on three strongly magnetic metals, the net moment's fall with pressure was within 12% of the measured one in two of them, but three times too small in YFe₂, and in 29 crystals whose d ln m/d ln V was 1 or more, another meta-GGA found no magnetic order in half, and typically differed by a factor of two in the rest."}, "notes": ["The remaining notes are on the crystal's structure and ground state.", "r²SCAN puts the magnetic metals Cr, Fe and Co too low in energy beside many of their compounds, so one that has been made can seem unstable, most of all where that element is among its competing phases.", "r²SCAN can give a metal moments that are too large, or that the real one lacks, and can choose the wrong order."], "structure": {"cell": {"a": 7.24, "b": 3.066, "c": 8.742, "beta": 93.89}, "sites": [["Ti", "2m", 0.3026, 0, 0.5611], ["Ti", "2m", 0.3232, 0, 0.1623], ["Co", "2n", 0.4261, 0.5, 0.366], ["Ag", "1b", 0, 0.5, 0], ["In", "2n", 0.0407, 0.5, 0.3281], ["In", "2n", 0.3346, 0.5, 0.8652]], "relaxed_in": "r²SCAN", "starting_structure": "a calculated one, made by putting other elements into a structure from the Materials Project or the Crystallography Open Database and relaxing it with the learned potential PET-OMat"}, "values": {"log_moment_slope_with_log_volume": 3.16, "hydrostatic_bulk_modulus_GPa": 105}, "ground_state": {"method": "r²SCAN", "program": "dft", "energy_above_hull_meV_per_atom": 36, "magnetic_order": "antiferromagnetic"}, "notes_on_the_results": {"notes": ["With 2% less and more volume (steps of 0.02 in ln V), and the shape and atoms relaxed, in the same magnetic order, the pressure changes by +2.20 and −1.99 GPa, which is a bulk modulus of 105 GPa. Each 1% of volume changes a by 0.36%, b by 0.35% and c by 0.28%, and the angles too.", "The integral of the spin density's size, which is 0.28 μB per atom, changes by −6.29% when squeezed and by +6.35% when stretched, so d ln m/d ln V is 3.16."]}, "run_times": {"this_property": ["r²SCAN relaxation in a fixed cell, 7 runs (11 atoms, 440 k-points, spin-polarised): from 62 s (3 steps) to 2.1 min (4 steps) on 16 vCPUs (AMD EPYC), summing to 11 min."]}}